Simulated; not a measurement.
{"formula": "Na2In2Se3S", "space_group": "C2", "property": "refractive index and optical absorption", "method": {"name": "r²SCAN+rVV10 by independent particles, moved to HSE06's gap, without excitons, local fields, phonons or spin–orbit coupling", "program": "dft", "known_error": "In our tests on 54 crystals with direct gaps over 1.2 eV, it missed the refractive index measured below the gap by 3% on average, while Abbe numbers were about a quarter too high, and absorption near the edge was often only half the measured."}, "notes": ["The onsets share the error of HSE06's gap. In our tests on 150 semiconductors to which it gave 1 to 4 eV, HSE06 missed the measured gap by 0.3 eV on average, and was up to about 1 eV too narrow in ionic ones.", "The remaining notes are on the crystal's structure and ground state.", "The gap in r²SCAN+rVV10 is typically 20 to 30% too narrow, by our tests."], "structure": {"cell": {"a": 11.921, "b": 6.788, "c": 6.721, "beta": 123.3}, "sites": [["Na", "4c", 0.1143, 0, 0.8552], ["In", "4c", 0.1234, 0.5148, 0.3775], ["Se", "2a", 0, 0.2973, 0], ["Se", "4c", 0.2501, 0.2641, 0.7202], ["S", "2b", 0, 0.7199, 0.5]], "relaxed_in": "r²SCAN+rVV10", "starting_structure": "a calculated one from the Open Quantum Materials Database"}, "values": {"refractive_index_at_long_wavelengths": 2.22, "electronic_permittivity": 4.92, "refractive_index_at_589_nm": 2.37, "refractive_index_at_589_nm_by_polarisation": {"at 16° from a": 2.33, "along b": 2.39, "at 17° from c": 2.4}, "birefringence_at_long_wavelengths": 0.088, "birefringence_at_589_nm": 0.073, "abbe_number": null, "onset_of_direct_absorption_at_1_per_μm_eV": 2.59, "onset_above_band_gap_eV": 0.1, "onset_of_direct_absorption_at_10_per_μm_eV": 3.53, "direct_absorption_at_589_nm_per_μm": 0, "efficiency_of_an_ideal_solar_cell_0.5_μm_thick_by_direct_absorption_percent": 10.1}, "ground_state": {"method": "r²SCAN+rVV10", "program": "dft", "energy_above_hull_meV_per_atom": 49, "magnetic_order": "none"}, "notes_on_the_results": {"notes": ["Every transition is moved up by 0.48 eV, which makes the least direct gap 2.49 eV, as in HSE06. That is also its band gap.", "The transition across r²SCAN+rVV10's least direct gap, at Γ, is allowed: its Kane energy 2|p|²/m is 2.53 eV, as a mean over polarisations.", "Some polarisation reaches 1 per μm at 2.51 eV, and at 2.96 eV all of them do, a spread of 0.45 eV. The first polarisation lies nearly perpendicular to the bc plane and the last along b, 90° apart.", "Up to 9 eV, the mean ε₂, smoothed by 0.1 eV, has peaks of 5.4 at 4.2 eV, 7.2 at 6.0 eV and 7.2 at 6.9 eV.", "The mean index rises by 0.1713 from 656 to 486 nm, for an Abbe number of 8.0, which doesn't count, since the crystal absorbs at or near those wavelengths.", "Sunlight (AM1.5G) offers 6.3 mA/cm² above the band gap of 2.49 eV, of which a film 500 nm thick on a mirror, with no reflection at its front, absorbs 5.0. With only the radiative loss of a perfect absorber with that gap, a film's efficiency would be 10.1%."]}, "run_times": {"this_property": ["HSE06 single point with band energies (8 atoms, 48 k-points, bands at 2 k-points): 27 s on 16 vCPUs (Intel Xeon).", "r²SCAN+rVV10 single point with independent-particle optics (8 atoms, 72 k-points, 36-point k-mesh for the optics, 90 bands, k·p interpolation between the k-points): 40 s on 4 vCPUs (AMD EPYC).", "r²SCAN+rVV10 single point with independent-particle optics (8 atoms, 72 k-points, 1 k-point for the optics, 16 empty bands): 60 s on 4 vCPUs (Intel Xeon).", "Together these used 14 vCPU-minutes."]}}